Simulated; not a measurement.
{"formula": "Mg4Ta2O9", "space_group": "P-3c1", "property": "point defect", "of": {"defect": "Al on Mg's site", "site": ["Mg", "4d", "1/3", "2/3", 0.3094]}, "method": {"name": "HSE06 supercell at one k-point, with the atoms relaxed from where r²SCAN left them after a search in PBEsol, and corrected for its size, with r²SCAN's changes of energy in a larger supercell of 270 atoms", "program": "VASP 6.6.1, with our DFT code for the band gap and the permittivities, and pydefect 0.10.1 for the correction", "known_error": "Twenty donors' levels were 0.13 eV from measured ones on average, but the eight deeper than 0.1 eV were 0.3 off and the worst 1.2; those tests had no larger supercell and no relaxation in the hybrid."}, "notes": ["Each charge's spin was chosen at a k-point that splits degenerate levels, and in PBEsol unless another came close there, so a higher one may be the true one. Only the nearest neighbours are listed, so longer bonds may be left out. An element's sites are numbered in the order in which the structure lists them.", "The remaining notes are on the crystal's structure and ground state.", "In a wide-gap oxide of Ti, V, Nb, Ta, Mo or W, the gap in r²SCAN is typically 0 to 15% below the measured edge of absorption, by our tests."], "caution": "Some of these results are doubtful; see the notes after them.", "values": {"host_band_gap_eV": 6.04, "stable_charges": [1, 0, -1], "further_charges_may_be_stable": true, "transition_levels": [{"charges": "+1/0", "above_valence_band_eV": 5.35, "below_conduction_band_eV": 0.69}, {"charges": "0/-1", "above_valence_band_eV": 5.58, "below_conduction_band_eV": 0.46}], "capture_of_a_carrier": {"charge_before": 0, "captures": "hole", "zero_phonon_line_eV": 5.35, "relaxation_energy_eV": 1.28, "mean_phonon_energy_meV": 73, "huang_rhys_factor": 17.6, "classical_barrier_to_nonradiative_capture_eV": 3.25, "emission_peak_if_radiative_eV": 4.08, "emission_width_at_300_K_eV": 0.76}}, "structure": {"cell": {"a": 5.156, "c": 14.03}, "sites": [["Mg", "4d", "1/3", "2/3", 0.0162], ["Mg", "4d", "1/3", "2/3", 0.3094], ["Ta", "4c", 0, 0, 0.1426], ["O", "6f", 0.2885, 0, 0.25], ["O", "12g", 0.0287, 0.3467, 0.9153]], "relaxed_in": "r²SCAN", "starting_structure": "a measured one from the Crystallography Open Database"}, "ground_state": {"method": "r²SCAN", "program": "our DFT code", "energy_above_hull_meV_per_atom": 0, "magnetic_order": "none"}, "notes_on_the_results": {"notes": ["Charges from +1 to −1 were calculated, in a supercell of 120 atoms whose images lie 10.3 Å apart. There, at one mean-value k-point, away from Γ, VASP relaxed 27 defect structures with PBEsol, and then, with r²SCAN, the best at each charge that the defect held. A relaxation stops, often at its first step in the second functional, once it is predicted to gain under 4 meV more in the first or 8 meV in the second, and that gain is counted. One that runs out of steps may have up to 50 meV left. The size correction (after Kumagai and Oba) uses a static permittivity of 11.4 to 12.9 by axis. Each of two sites of Mg had its own search through the charges. The numbers here are for the site Mg2, on which the defect costs least in r²SCAN, to within 0.05 eV, at a charge of 0.", "VASP then relaxed the perfect cell and four of the defect's structures in HSE06, on the same lattice. The perfect cell's atoms moved by up to 0.01 Å, which gained 0.09 eV, and the defect's structures were given the same moves beforehand. The valence-band top is the perfect cell's highest level, moved by r²SCAN's step from its k-point to the true top. The gap of 6.04 eV is HSE06's by our DFT code on r²SCAN's structure, plus the 0.09 eV by which relaxing widened it at the cell's k-point. These values leave out spin–orbit coupling, which narrows the ground state's gap by 0.06 eV.", "With r²SCAN, VASP also relaxed the states that are stable or nearly so in a larger supercell, of 270 atoms whose images lie 15.5 Å apart, and corrected them likewise. That changed their energies by −0.05 eV at +1, 0.00 eV at 0 and 0.00 eV at −1. HSE06 wasn't run in that cell, and its energies at those charges are given the same changes.", "As the Fermi level rises through the gap, the defect's charge goes from +1 to 0, then −1. (+1/0) lies 5.35 eV above the valence-band top and 0.69 eV below the conduction-band bottom. (0/−1) lies 5.58 eV above the valence-band top and 0.46 eV below the conduction-band bottom.", "Counting from the valence-band top, the study from r²SCAN's energies, in HSE06's gap of 5.95 eV on r²SCAN's structure, has (+1/0) at 4.85 eV. That study's energy at a charge of 0 isn't plain r²SCAN's, whose self-interaction tends to spread a carrier. The trapped electron's energy is taken from its orbital, as calculated in the same structure without that carrier.", "At a charge of +1, it has 6 O at 1.90 to 2.04 Å, where Mg had 6 O at 2.03 to 2.20 Å. At a charge of 0, with one unpaired electron and 79% of the atoms' spin on two Ta, it has 6 O at 1.86 to 2.05 Å, where Mg had 6 O at 2.03 to 2.20 Å. At a charge of −1, with two unpaired electrons and 79% of the atoms' spin on four Ta, it has 6 O at 1.87 to 2.05 Å, where Mg had 6 O at 2.03 to 2.20 Å.", "The defect's own relaxation in HSE06 gained 0.01 eV at +1, 0.01 eV at 0 and 0.01 eV at −1. With self-interaction taken out, the study in r²SCAN traps an electron 1.10 eV from the conduction-band bottom, at a charge of 0. Methods can differ by half an eV or more on such a carrier, even on one structure.", "At a charge of 0 the defect can capture a hole from the valence-band top, which frees 5.35 eV. The atoms then move, by 2.4 amu^½ Å in mass-weighted distance, and give 1.28 eV to phonons, so the emission peaks at 4.08 eV. Of that relaxation, 0.30 eV is the correction for the cell's size, mostly for the ions' polarisation beyond it. The motion and its forces are only those within the cell. By the forces that set off that motion, the phonons' mean energy is 73 meV, and so the Huang–Rhys factor is 18. That makes the band 0.72 eV wide at half its height in the cold, and 0.76 eV at 300 K. The two states' parabolas cross 3.2 eV up, which is the classical barrier to capture without light. Any error in HSE06's gap passes into these energies. Stiff modes rule the phonons' mean energy, so the Huang–Rhys factor is a lower bound. In our one test, HSE06 put the emission of C in GaN 0.6 eV too low.", "The levels on the other site are only for information, and are from r²SCAN's energies in the first supercell, counted from HSE06's valence-band top. On Mg1 it costs 0.20 eV more in mid-gap, and has (+1/0) at 4.98 eV.", "No starting structure put a second electron into the first one's distortion, so a state with two may lie lower than any here, which would deepen its level or add one.", "The charge 0 is stable by only 0.12 eV, which is within this method's error, so it may not be stable at all. In the study in r²SCAN, the last electron at a charge of −1 is bound hardly more deeply, if at all, than one that traps itself in the perfect crystal, which gains 0.65 eV with its self-interaction avoided. So it may belong or pass to the host, and that charge may not be stable. In such a compound of Ta, HSE06's gap may be too wide as well as too narrow, and the levels' depths err with it."]}, "run_times": {"this_property": ["Our DFT code, HSE06 single point with band energies (30 atoms, 36 k-points, bands at 3 k-points): 1.7 min on 16 vCPUs (AMD EPYC).", "Our DFT code, r²SCAN single point with band energies (30 atoms, 72 k-points, bands at 4 k-points): 19 s on 4 vCPUs (Intel Xeon 6975P-C).", "Our DFT code, r²SCAN DFPT Γ-point phonons, permittivity and Born charges with their ground state (30 atoms, 36 k-points, further k-points of its own for the field's response): 61 s on 16 vCPUs (AMD EPYC).", "pydefect, finite-size charge corrections, 46 runs: 2 to 4 s each on 4 vCPUs, summing to 1.8 min.", "Its runs, timed or not, include those on the perfect crystal, and the semilocal search for the defect's structures."]}}